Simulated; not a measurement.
{"formula": "BaC8", "space_group": "Fddd", "property": "Bader charges", "method": {"name": "r²SCAN, with Bader's analysis of the density", "program": "our DFT code", "known_error": "In our tests on over 100 crystals, our DFT code's and VASP's mean charges of an element differed by 0.01 e in the median, and by about 0.3 e at most, in perchlorates, where our DFT code's match a calculation with all the electrons."}, "notes": ["A Bader charge is not an oxidation state: in a salt it's usually smaller, and in an alloy it also counts how the atoms share the space.", "Our own script averages the atoms' charges, and gives any maximum of the density on a bond between two like atoms of a non-metal or metalloid to those atoms.", "Electrons between the atoms, as in an electride, count as an atom's unless the density has a maximum there."], "values": {"mean_charges_e": {"Ba": 1.28, "C": -0.16}, "mean_basin_volumes_Å3": {"Ba": 34.0, "C": 9.6}}, "structure": {"origin_choice": 2, "cell": {"a": 4.969, "b": 8.61, "c": 20.711}, "sites": [["Ba", "8a", 0.125, 0.125, 0.125], ["C", "32h", 0.1247, 0.2918, 0], ["C", "32h", 0.1246, 0.2916, 0.7475]], "relaxed_in": "r²SCAN", "starting_structure": "a calculated one from the Open Quantum Materials Database"}, "ground_state": {"method": "r²SCAN", "program": "our DFT code", "energy_above_hull_meV_per_atom": 0, "magnetic_order": "none"}, "run_times": {"this_property": ["Our DFT code, r²SCAN single point with Bader charges (18 atoms, 400 k-points): 12 s on 16 vCPUs (AMD EPYC)."]}}